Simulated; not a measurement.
{"film": "amorphous InGaZnO₄", "defect": "two H in an oxygen vacancy", "method": "Plane-wave PAW DFT in VASP 6.6.1, with the potentials In_d, Ga_d_GW, Zn, O and H, at 450 eV, in a periodic amorphous cell of about 72 metal atoms, made self-consistent at the one k-point (¼, ¼, ¼). Each run begins with a rough one in PBEsol, which in a charged cell gives a BRMIX warning, as it starts from neutral atoms. Every run is a single point at a structure that r²SCAN relaxed in our DFT code, in a cell that a learned potential had quenched. A defect's structure is a minimum from a search about one site. It needn't be the lowest there, nor its charge the stable one. The cell has one defect for about 100 O, and a uniform background cancels any charge. Its O are matched to the perfect film's by the least movement, which also names any vacant site, and a distance from the defect is from the nearest of that site and its H. r²SCAN and LAK are meta-GGAs, and HSE06 is a screened hybrid. A quadrupole coupling, as NMR sees it, is C_Q = eQV_zz/h, where V_zz is the largest principal value in size of the electric field gradient at the nucleus, with the atoms at rest and no spin. η is that tensor's asymmetry, from 0 to 1, and near 1 the sign of C_Q means little. Q is 2.85783 for ²H, −25.58 for ¹⁷O, 772 for ¹¹⁵In, 107 for ⁷¹Ga and 122 for ⁶⁷Zn, in mb (Pyykkö, Mol. Phys. 116, 1328, 2018), the last good to 8%. The cores are frozen, so their polarisation is left out. The atoms described are any H, any hydroxyl's O, the nearest metal to any H on metal and, where electrons are trapped, the nearby metal or pair of metals whose spheres gain most s electrons in r²SCAN. Beside an H, those must also match the metals that hold the electrons in our DFT code. If that leaves no O or no metal, the most changed one is added, which is that within 4 Å whose 1s level the defect moves most, up or down. In, Ga and Zn count as bonded to O within 2.65, 2.35 and 2.5 Å, and to H within 2.45, 2.2 and 2.25, and H to O within 1.3.", "film's_making": "The film is modelled by 8 cubic, periodic and stoichiometric cells of 168 atoms, with no surface and no hydrogen of their own. A learned potential cooled each from a melt, at 10 K/ps from 1,900 to 700 K, at no pressure. r²SCAN relaxed the cells to zero pressure, though a cube keeps a shear stress of about 1 GPa, and aged them: it put a vacancy (neutral, and +2) or a proton at each O, or a hydride beside each metal atom, relaxed, undid that and relaxed again, and kept any form that was over 0.04 eV lower with no O–O or metal–metal bond. A wider search can still find lower ones. A sputtered or ALD film isn't made so, and its structure may differ.", "known_errors": "Against PySCF's r²SCAN with all electrons in 11 small molecules, the gradients at In, Ga and Zn were on average 10 to 12% too small with the usual potentials, and 2 to 4% with semicore ones, which free the next s and p shells. With either they were about 4% too small at O, and 3% too large at H. In four cells of amorphous InGaZnO₄, semicore potentials raised In's by 10%, Ga's by 9% and Zn's by 4%. No value here is corrected for that. In five defects' cells with the usual potentials, a cutoff of 600 eV or four k-points moved an element's in r²SCAN by under 1% on average. No larger cell was tried, and no second code has repeated a film.", "lab_check": "Against seven measured couplings of Zn, Ga and O in crystalline oxides and hydroxides, r²SCAN's median miss was 20%, which misses our bar of 15%, LAK's 20% and HSE06's 18%. r²SCAN's were 20 to 26% too small at three Ga, 43% at the one Zn, and up to 17% too large at three O. With semicore potentials, which we tried afterwards, its median miss was 18%. We found none at In or H, or in a film.", "series": "Quadrupole couplings: pairs of H in oxygen vacancies in amorphous InGaZnO₄", "cell": {"name": "cell 2, site 148", "atoms_with_no_defect": "In24 Ga24 Zn24 O96", "side_Å": 12.93, "film's_density_g/cm³": 5.84}, "charge": "+2", "hydrogen_is": "one H on metal and a hydroxyl", "metals_about_the_vacant_site_in_the_perfect_film": "In2GaZn", "atoms_within_4_Å_of_the_defect_or_described_below,_by_their_numbers_in_this_cell,_xyz_in_Å": "the vacant site: -0.45 0.03 0.07; H 167: 0.00 0.00 0.00; H 168: 1.24 -0.81 3.98; O 106: 2.03 -1.11 4.53; O 115: -0.06 -0.21 3.29; Ga 24: 1.15 1.02 -0.68; In 13: -0.09 -1.56 -1.36; Zn 53: 0.93 1.42 3.00; Zn 64: -2.80 0.34 -0.65; O 112: 0.48 0.30 -2.42; O 93: 1.72 1.45 1.08; In 5: -1.39 -1.22 2.04; O 142: -0.47 -2.47 0.55; Ga 34: 3.72 -0.13 4.41; Zn 70: 2.58 -3.04 4.25; O 146: -1.96 -0.82 -1.99; In 16: 1.27 -1.29 -6.29; O 96: -0.64 -1.38 5.86; O 158: 2.74 1.46 3.90; O 78: -3.05 -0.43 1.02; Ga 28: -1.34 -0.04 4.82; O 120: 0.57 2.79 -0.92; O 135: -2.19 2.10 -1.47; O 131: 1.98 -2.28 -0.77; O 129: 2.87 0.41 -1.39; Zn 55: -1.33 0.90 -2.91; O 134: 1.71 -3.30 6.04; O 154: 4.45 -2.08 4.02; O 149: 2.05 -3.89 2.52; O 94: 1.21 0.72 -5.62; O 148: -1.11 1.71 5.26; Ga 30: 3.46 -1.17 -0.62; Zn 56: 1.39 -3.37 0.72; O 145: 4.19 -0.21 6.18; Ga 33: -1.25 3.65 -0.95; O 81: -0.54 -4.24 4.22; O 85: 3.86 -0.74 1.07", "about_this_form": ["The perfect film here is a lower form of the cell, to which the search for this defect led."], "nuclei": [{"nucleus": "²H of atom 167", "is": "an H on metal", "neighbours_(and_how_many_O_each_metal_has)": "Ga at 1.68 Å (4 O), In at 2.07 Å (5 O); nearest O at 2.48 and 2.50 Å", "C_Q_MHz": {"r²SCAN": 0.046, "LAK": 0.048, "HSE06": 0.047}, "η": {"r²SCAN": 0.63, "LAK": 0.62, "HSE06": 0.62}}, {"nucleus": "²H of atom 168", "is": "a hydroxyl's H", "neighbours_(and_how_many_O_each_metal_has)": "nearest O at 1.009 and 1.59 Å; its O has Ga at 1.95 Å (5 O), Zn at 2.03 Å (5 O), In at 2.26 Å (5 O)", "C_Q_MHz": {"r²SCAN": 0.171, "LAK": 0.169, "HSE06": 0.171}, "η": {"r²SCAN": 0.02, "LAK": 0.03, "HSE06": 0.02}}, {"nucleus": "¹⁷O of atom 106", "is": "a hydroxyl's O", "neighbours_(and_how_many_O_each_metal_has)": "Ga at 1.95 Å (5 O), Zn at 2.03 Å (5 O), In at 2.26 Å (5 O); H at 1.009 Å", "from_the_defect_Å": 1.01, "in_the_perfect_film": "Ga at 1.86 Å (5 O), Zn at 1.87 Å (4 O), In at 2.09 Å (5 O)", "moved_from_there_Å": 0.29, "in_the_perfect_film_in_r²SCAN": {"C_Q_MHz": 4.63, "η": 0.34}, "C_Q_MHz": {"r²SCAN": -4.06, "LAK": -4.25, "HSE06": -4.12}, "η": {"r²SCAN": 0.39, "LAK": 0.36, "HSE06": 0.41}}, {"nucleus": "⁷¹Ga of atom 24", "is": "the nearest metal to an H on metal", "neighbours": "O at 1.88, 1.90, 1.96 and 2.00 Å; H at 1.68 Å; nearest metal In at 2.95 Å", "from_the_defect_Å": 1.68, "in_the_perfect_film": "O at 1.88, 1.89, 1.90, 2.00 and 2.05 Å; nearest metal In at 2.95 Å", "moved_from_there_Å": 0.14, "in_the_perfect_film_in_r²SCAN": {"C_Q_MHz": 10.8, "η": 0.93}, "C_Q_MHz": {"r²SCAN": -8.9, "LAK": -8.8, "HSE06": -9.2}, "η": {"r²SCAN": 0.68, "LAK": 0.7, "HSE06": 0.67}}], "other_atoms_within_4_Å": {"columns": "the atom (and its neighbours), its distance from the defect in Å, C_Q in MHz in the perfect film in r²SCAN, the same here in r²SCAN, LAK and HSE06, and η here in r²SCAN", "rows": ["O 115 (InGaZn) 1.59 5.37 -3.69 -3.44 -3.87 1.00", "In 13 (5 O and 1 H, was 6 O) 2.07 215 153 151 161 0.69", "Zn 53 (4 O) 2.46 -22.6 -21.9 -22.1 -22.9 0.77", "Zn 64 (4 O, was 5 O) 2.48 -20.9 30.0 30.4 30.4 0.48", "O 112 (In2GaZn) 2.49 -1.30 -0.92 -0.85 -1.06 0.75", "O 93 (In2GaZn) 2.50 -2.81 -2.33 -2.16 -2.43 0.75", "In 5 (5 O, was 6 O) 2.52 -210 244 242 259 0.61", "O 142 (In3Zn) 2.54 -1.09 -1.96 -1.94 -1.99 0.58", "Ga 34 (5 O) 2.61 18.5 16.0 16.1 16.4 0.82", "Zn 70 (5 O, was 4 O) 2.61 -37.7 13.7 14.0 14.0 0.94", "O 146 (InZn3) 2.70 -2.93 -2.37 -2.26 -2.42 0.60", "In 16 (5 O) 2.71 131 307 303 325 0.47", "O 96 (InGa2) 2.72 5.58 5.30 4.87 5.55 0.23", "O 158 (InGaZn2) 2.73 3.38 3.34 3.11 3.46 0.16", "O 78 (In2Zn2) 2.81 -2.30 2.15 -2.11 2.31 0.92", "Ga 28 (5 O, was 4 O) 2.82 14.1 20.9 21.4 21.7 0.54", "O 120 (In2Ga2) 2.99 -2.02 -2.13 -2.01 -2.19 0.29", "O 135 (Ga2Zn2) 3.11 2.30 -2.26 -2.03 -2.41 0.80", "O 131 (In2GaZn) 3.11 -1.64 -1.56 -1.52 -1.52 0.87", "O 129 (In2Ga2) 3.21 3.61 3.83 3.63 3.98 0.48", "Zn 55 (4 O) 3.23 -25.1 -24.5 -24.6 -25.3 0.81", "O 134 (In2Zn2) 3.26 2.30 2.37 2.24 2.47 0.21", "O 154 (InGa2Zn) 3.45 -3.43 -2.85 -2.81 -2.90 0.57", "O 149 (InGaZn2) 3.50 1.90 1.47 1.36 1.51 0.81", "O 94 (In3) 3.67 5.03 5.45 4.99 5.77 0.44", "O 148 (In2Ga) 3.68 4.77 4.60 4.30 4.81 0.49", "Ga 30 (4 O) 3.71 -19.8 -20.5 -20.5 -21.5 0.62", "Zn 56 (4 O) 3.71 -23.0 -21.6 -21.9 -22.6 0.97", "O 145 (InGaZn) 3.73 4.45 4.42 4.05 4.65 0.89", "Ga 33 (5 O) 3.85 -15.7 -15.6 -15.7 -16.3 0.24", "O 81 (In2Ga) 3.87 4.50 4.53 4.17 4.77 0.42", "O 85 (In2Ga) 3.92 3.93 4.04 3.65 4.29 0.72"]}, "run_times": ["r²SCAN ground state, with core levels and field gradients, in VASP, 2 runs (168 to 169 atoms): 492 to 843 s each on 16 vCPUs (AMD EPYC, Intel Xeon).", "LAK ground state, with core levels and field gradients, in VASP (169 atoms): 957 s on 16 vCPUs (Intel Xeon).", "HSE06 ground state, with core levels and field gradients, in VASP (169 atoms): 4,012 s on 16 vCPUs (AMD EPYC)."]}